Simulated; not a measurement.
{"formula": "ZrTa8Nb2", "space_group": "C2/m", "property": "plasma frequency and Fermi velocity", "method": {"name": "r²SCAN", "program": "The DFT code and BoltzTraP2 26.3.1", "known_error": "In our tests on 28 metals, its plasma frequencies missed the measured ones by 13% in the median and were mostly too high, most of all in the magnets Fe and FeSn, at 1.7 and 2.6 times the measured."}, "notes": ["BoltzTraP2 interpolated the bands from 13904 irreducible k-points. The sums over the Fermi surface are at 300 K, without spin–orbit coupling. The plasma frequency is Drude's, unscreened. All electrons are taken to have one mean free path λ, which isn't calculated. Correlations that make electrons heavier are left out."], "structure": {"cell": {"a": 17.022, "b": 3.314, "c": 7.459, "beta": 105.26}, "sites": [["Zr", "2a", 0, 0, 0], ["Ta", "4i", 0.0917, 0, 0.4538], ["Ta", "4i", 0.1827, 0, 0.9058], ["Ta", "4i", 0.3569, 0, 0.8149], ["Ta", "4i", 0.4536, 0, 0.2851], ["Nb", "4i", 0.2732, 0, 0.3649]], "relaxed_in": "r²SCAN", "starting_structure": "a calculated one from the Alexandria database"}, "values": {"plasma_frequency_eV": 6.14, "rms_fermi_velocity_1e5_m_per_s": 4.37, "resistivity_times_mean_free_path_1e-16_ohm_m2": 6.04, "lowest_plasma_frequency_eV": 5.31, "highest_plasma_frequency_eV": 7.3, "resistivity_times_mean_free_path_along_best_axis_1e-16_ohm_m2": 4.25, "resistivity_times_mean_free_path_along_worst_axis_1e-16_ohm_m2": 8.06}, "ground_state": {"method": "r²SCAN", "program": "dft", "energy_above_hull_meV_per_atom": 58, "magnetic_order": "none"}, "notes_on_the_results": {"notes": ["The plasma frequency is 7.30 eV along b, 5.63 at 10° from the normal to the ab plane and 5.31 at 10° from a, with a root mean square of 6.14. On their own k-mesh, these sums have 1.40 states per eV and atom at the Fermi level.", "The resistivity times λ is 4.25 × 10⁻¹⁶ Ω m² along b, 7.27 at 12° from the normal to the ab plane and 8.06 at 12° from a, with a harmonic mean of 6.04."]}, "run_times": {"this_property": ["r²SCAN single point with band energies, 28 runs (11 atoms, 240 k-points): from 11 s (bands at 352 k-points) to 1.7 min (bands at 1,134 k-points) on 16 vCPUs, summing to 18 min.", "BoltzTraP2, band interpolation and Boltzmann transport, 4 runs (11 atoms): from 7 s (15 bands, 112 irreducible k-points) to 32 s (16 bands, 2,269 irreducible k-points) on 4 vCPUs (AMD EPYC), summing to 55 s.", "BoltzTraP2, band interpolation and Boltzmann transport, 2 runs (11 atoms, 16 bands): 2.3 min (6,902 irreducible k-points) and 10 min (13,904 irreducible k-points) on 32 vCPUs.", "Together these used 12 vCPU-hours."]}}